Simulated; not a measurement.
{"film": "amorphous In–Ga–Zn oxide (In:Ga:Zn = 4:1:1)", "defect": "an oxygen vacancy", "method": "Plane-wave PAW DFT in VASP 6.6.1, with the potentials In_d, Ga_d_GW, Zn, O and H, at 450 eV, in a periodic amorphous cell of about 72 metal atoms, made self-consistent at the one k-point (¼, ¼, ¼). Each run begins with a rough one in PBEsol, which in a charged cell gives a BRMIX warning, as it starts from neutral atoms. Every run is a single point at a structure that r²SCAN relaxed in our DFT code, in a cell that a learned potential had quenched. A defect's structure is a minimum from a search about one site. It needn't be the lowest there, nor its charge the stable one. The cell has one defect for about 100 O, and a uniform background cancels any charge. Its O are matched to the perfect film's by the least movement, which also names any vacant site, and a distance from the defect is from the nearest of that site and its H. r²SCAN and LAK are meta-GGAs, and HSE06 is a screened hybrid. A quadrupole coupling, as NMR sees it, is C_Q = eQV_zz/h, where V_zz is the largest principal value in size of the electric field gradient at the nucleus, with the atoms at rest and no spin. η is that tensor's asymmetry, from 0 to 1, and near 1 the sign of C_Q means little. Q is 2.85783 for ²H, −25.58 for ¹⁷O, 772 for ¹¹⁵In, 107 for ⁷¹Ga and 122 for ⁶⁷Zn, in mb (Pyykkö, Mol. Phys. 116, 1328, 2018), the last good to 8%. The cores are frozen, so their polarisation is left out. The atoms described are any H, any hydroxyl's O, the nearest metal to any H on metal and, where electrons are trapped, the nearby metal or pair of metals whose spheres gain most s electrons in r²SCAN. Beside an H, those must also match the metals that hold the electrons in our DFT code. If that leaves no O or no metal, the most changed one is added, which is that within 4 Å whose 1s level the defect moves most, up or down. In, Ga and Zn count as bonded to O within 2.65, 2.35 and 2.5 Å, and to H within 2.45, 2.2 and 2.25, and H to O within 1.3.", "film's_making": "The film is modelled by 7 cubic, periodic and stoichiometric cells of 174 atoms, with no surface and no hydrogen of their own. A learned potential cooled each from a melt, at 10 K/ps from 1,900 to 700 K, at no pressure. 1 more of this film's cells was dropped for beginning to crystallise. r²SCAN relaxed the cells to zero pressure, though a cube keeps a shear stress of about 1 GPa, and aged them: it put a vacancy (neutral, and +2) or a proton at each O, or a hydride beside each metal atom, relaxed, undid that and relaxed again, and kept any form that was over 0.04 eV lower with no O–O or metal–metal bond. A wider search can still find lower ones. A sputtered or ALD film isn't made so, and its structure may differ.", "known_errors": "Against PySCF's r²SCAN with all electrons in 11 small molecules, the gradients at In, Ga and Zn were on average 10 to 12% too small with the usual potentials, and 2 to 4% with semicore ones, which free the next s and p shells. With either they were about 4% too small at O, and 3% too large at H. In four cells of amorphous InGaZnO₄, semicore potentials raised In's by 10%, Ga's by 9% and Zn's by 4%. No value here is corrected for that. In five defects' cells with the usual potentials, a cutoff of 600 eV or four k-points moved an element's in r²SCAN by under 1% on average. No larger cell was tried, and no second code has repeated a film.", "lab_check": "Against seven measured couplings of Zn, Ga and O in crystalline oxides and hydroxides, r²SCAN's median miss was 20%, which misses our bar of 15%, LAK's 20% and HSE06's 18%. r²SCAN's were 20 to 26% too small at three Ga, 43% at the one Zn, and up to 17% too large at three O. With semicore potentials, which we tried afterwards, its median miss was 18%. We found none at In or H, or in a film.", "series": "Quadrupole couplings: oxygen vacancies in amorphous In–Ga–Zn oxide (In:Ga:Zn = 4:1:1)", "cell": {"name": "cell 1, site 140", "atoms_with_no_defect": "In48 Ga12 Zn12 O102", "side_Å": 13.16, "film's_density_g/cm³": 6.37}, "charge": "0", "metals_about_the_vacant_site_in_the_perfect_film": "InGa2", "atoms_within_4_Å_of_the_defect_or_described_below,_by_their_numbers_in_this_cell,_xyz_in_Å": "the vacant site: 0.00 0.00 0.00; Ga 50: -0.06 -0.81 -1.16; O 159: -1.66 0.08 -0.40; In 5: 1.82 -0.19 0.61; Ga 51: -0.95 1.72 0.36; O 111: 0.55 -0.39 2.38; O 169: 1.82 1.91 0.94; O 88: -0.12 2.64 -1.01; O 115: -0.40 -2.66 -1.01; O 161: 0.15 -0.29 -2.97; O 158: -0.99 2.20 2.15; O 114: -1.92 -2.46 1.57; In 15: -3.33 -0.92 0.69; O 97: 2.56 -2.47 0.57; In 9: -0.32 -2.14 2.88; O 96: -2.61 2.59 -0.11; O 139: 2.34 -1.97 -2.19; In 28: 0.40 1.29 3.62; In 17: -3.16 1.39 -1.76; O 103: 3.91 -0.09 -0.09", "about_this_form": ["In r²SCAN this form's highest filled level lies 0.3 to 0.7 eV under the conduction edge. "], "nuclei": [{"nucleus": "¹⁷O of atom 159", "is": "the most changed O within 4 Å", "neighbours_(and_how_many_O_each_metal_has)": "Ga at 1.94 Å (4 O), Ga at 1.98 Å (3 O), In at 2.23 Å (6 O), In at 2.41 Å (5 O)", "from_the_defect_Å": 1.71, "in_the_perfect_film": "Ga at 1.85 Å (4 O), In at 2.15 Å (6 O), In at 2.20 Å (5 O), In at 2.54 Å (6 O)", "moved_from_there_Å": 1.42, "in_the_perfect_film_in_r²SCAN": {"C_Q_MHz": -2.19, "η": 0.67}, "C_Q_MHz": {"r²SCAN": 2.79, "LAK": 2.67, "HSE06": 2.85}, "η": {"r²SCAN": 0.45, "LAK": 0.47, "HSE06": 0.46}}, {"nucleus": "¹¹⁵In of atom 5", "is": "a metal with a share of the trapped electrons", "neighbours": "O at 2.13, 2.20, 2.21 and 2.40 Å; nearest metal Ga at 2.66 Å", "from_the_defect_Å": 1.93, "in_the_perfect_film": "O at 2.13, 2.13, 2.16, 2.18, 2.24 and 2.41 Å; nearest metal Ga at 3.12 Å", "moved_from_there_Å": 0.32, "s_electrons_gained_in_r²SCAN": 0.12, "in_the_perfect_film_in_r²SCAN": {"C_Q_MHz": 146, "η": 0.95}, "C_Q_MHz": {"r²SCAN": -170, "LAK": -183, "HSE06": -189}, "η": {"r²SCAN": 0.71, "LAK": 0.61, "HSE06": 0.65}}, {"nucleus": "⁷¹Ga of atom 50", "is": "a metal with a share of the trapped electrons", "neighbours": "O at 1.88, 1.89 and 1.98 Å; nearest metal In at 2.66 Å", "from_the_defect_Å": 1.42, "in_the_perfect_film": "O at 1.83, 1.85, 1.85 and 1.86 Å; nearest metal Ga at 3.13 Å", "moved_from_there_Å": 0.65, "s_electrons_gained_in_r²SCAN": 0.1, "in_the_perfect_film_in_r²SCAN": {"C_Q_MHz": -8.2, "η": 0.95}, "C_Q_MHz": {"r²SCAN": 15.7, "LAK": 16.7, "HSE06": 16.5}, "η": {"r²SCAN": 0.39, "LAK": 0.54, "HSE06": 0.43}}], "other_atoms_within_4_Å": {"columns": "the atom (and its neighbours), its distance from the defect in Å, C_Q in MHz in the perfect film in r²SCAN, the same here in r²SCAN, LAK and HSE06, and η here in r²SCAN", "rows": ["Ga 51 (4 O, was 5 O) 2.00 23.0 -20.8 -21.1 -21.8 0.96", "O 111 (In3) 2.48 4.47 5.14 4.73 5.43 0.40", "O 169 (In3, was In3Ga) 2.80 3.02 3.13 2.79 3.35 0.68", "O 88 (In2Ga) 2.82 3.37 3.82 3.61 3.91 0.81", "O 115 (In2GaZn) 2.87 -2.87 -3.01 2.83 3.16 0.98", "O 161 (Ga2Zn) 2.98 5.47 5.35 4.93 5.59 0.31", "O 158 (In2GaZn) 3.23 -2.56 -3.50 -3.39 -3.56 0.36", "O 114 (In3Zn) 3.50 2.95 2.87 2.73 3.03 0.55", "In 15 (6 O) 3.53 -164 -93 -91 -99 0.70", "O 97 (In4) 3.60 2.31 1.64 1.46 1.84 0.93", "In 9 (4 O) 3.60 127 -159 -157 -170 0.60", "O 96 (In3Ga) 3.68 -1.76 -1.54 -1.47 -1.60 0.37", "O 139 (In2Ga) 3.76 4.61 4.89 4.64 5.16 0.77", "In 28 (5 O) 3.87 -143 -158 -156 -166 0.28", "In 17 (5 O) 3.87 -329 389 383 409 0.96", "O 103 (In4) 3.91 -2.09 -1.75 -1.64 -1.85 0.53"]}, "run_times": ["r²SCAN ground state, with core levels and field gradients, in VASP, 2 runs (173 to 174 atoms): 475 to 617 s each on 16 vCPUs (Intel Xeon).", "LAK ground state, with core levels and field gradients, in VASP (173 atoms): 709 s on 16 vCPUs (Intel Xeon).", "HSE06 ground state, with core levels and field gradients, in VASP (173 atoms): 3,184 s on 16 vCPUs (AMD EPYC)."]}